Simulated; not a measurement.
{"formula": "SrCd", "space_group": "Pm-3m", "property": "plasma frequency and Fermi velocity", "method": {"name": "r²SCAN", "program": "The DFT code and BoltzTraP2 26.3.1", "known_error": "In our tests on 28 metals, its plasma frequencies missed the measured ones by 13% in the median and were mostly too high, most of all in the magnets Fe and FeSn, at 1.7 and 2.6 times the measured."}, "notes": ["BoltzTraP2 interpolated the bands from 280 irreducible k-points. The sums over the Fermi surface are at 300 K, without spin–orbit coupling. The plasma frequency is Drude's, unscreened. All electrons are taken to have one mean free path λ, which isn't calculated. Correlations that make electrons heavier are left out."], "caution": "The crystal's structure or ground state is in some doubt; see the notes after the results.", "structure": {"cell": {"a": 4.041}, "sites": [["Sr", "1a", 0, 0, 0], ["Cd", "1b", 0.5, 0.5, 0.5]], "relaxed_in": "r²SCAN", "starting_structure": "a measured one from the Crystallography Open Database"}, "values": {"plasma_frequency_eV": 5.19, "rms_fermi_velocity_1e5_m_per_s": 7.0, "resistivity_times_mean_free_path_1e-16_ohm_m2": 13.9}, "ground_state": {"method": "r²SCAN", "program": "dft", "energy_above_hull_meV_per_atom": 0, "magnetic_order": "none"}, "notes_on_the_results": {"notes": ["The remaining notes are on the crystal's structure and ground state.", "Learned potentials relaxed some other structures of this formula and put them higher, and DFT didn't calculate them, so one may still be lower."]}, "run_times": {"this_property": ["r²SCAN single point with band energies, 5 runs (2 atoms, 686 k-points): from 6 s (bands at 55 k-points) to 8 s (bands at 280 k-points) on 4 vCPUs (AMD EPYC), summing to 35 s.", "BoltzTraP2, band interpolation and Boltzmann transport, 3 runs (2 atoms, 3 bands): from 6 s (55 irreducible k-points) to 10 s (280 irreducible k-points) on 4 vCPUs (AMD EPYC), summing to 25 s.", "Together these used 4.0 vCPU-minutes."]}}